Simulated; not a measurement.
{"formula": "Sc4AgAu5", "space_group": "P4/mmm", "property": "electric field gradients and quadrupole couplings", "method": {"name": "r²SCAN", "program": "dft", "known_error": "These runs use's own PAW data, which differ from the ground state's."}, "notes": ["The gradients are for atoms at rest. Vzz is the tensor's principal value of largest size. A coupling is the size of eQVzz/h, for the isotope's tabulated quadrupole moment Q (Stone, IAEA, INDC(NDS)-0833, 2021). A site's number counts its element's sites in the structure's order.", "Spin–orbit coupling is left out, which can move the gradients at and beside Au. In our tests it moved some heavy elements' by next to nothing, and Bi's in Bi₂Se₃ by over half."], "caution": "Some of these results are doubtful; see the notes after them.", "values": {"sites": {"Sc1": {"Vzz_1e21_V_per_m2": -0.13, "asymmetry": 0.0, "isotope": "45Sc", "quadrupole_coupling_size_MHz": 0.713, "highest_NQR_line_MHz": 0.153}, "Sc2": {"Vzz_1e21_V_per_m2": -0.01}, "Ag": {"Vzz_1e21_V_per_m2": 2.7, "asymmetry": 0.0}, "Au1": {"Vzz_1e21_V_per_m2": -2.93, "asymmetry": 0.0, "Vzz_axis": "along c", "isotope": "197Au", "quadrupole_coupling_size_MHz": 38.8, "highest_NQR_line_MHz": 19.4}, "Au2": {"Vzz_1e21_V_per_m2": -6.25, "asymmetry": 0.0, "Vzz_axis": "along c (towards a neighbouring Au)", "isotope": "197Au", "quadrupole_coupling_size_MHz": 82.7, "highest_NQR_line_MHz": 41.3}, "Au3": {"Vzz_1e21_V_per_m2": 1.31, "asymmetry": 0.0, "Vzz_axis": "along c", "isotope": "197Au", "quadrupole_coupling_size_MHz": 17.3, "highest_NQR_line_MHz": 8.65}}}, "structure": {"cell": {"a": 3.396, "c": 16.42}, "sites": [["Sc", "2g", 0, 0, 0.1903], ["Sc", "2g", 0, 0, 0.3973], ["Ag", "1a", 0, 0, 0], ["Au", "1d", 0.5, 0.5, 0.5], ["Au", "2h", 0.5, 0.5, 0.0968], ["Au", "2h", 0.5, 0.5, 0.2967]], "relaxed_in": "r²SCAN", "starting_structure": "a calculated one from the Alexandria database"}, "ground_state": {"method": "r²SCAN", "program": "dft", "energy_above_hull_meV_per_atom": 51, "magnetic_order": "none"}, "notes_on_the_results": {"notes": ["At Au1, a coarser mesh of k-points changes the gradient by 6%.", "By Löwdin's projections in the DFT code, Au1's d orbitals hold 9.60 electrons, and dxy + dx²−y² − (dxz + dyz)/2 − dz² is 0.00, with z along the axis of Vzz; Au2's d orbitals hold 9.66 electrons, and dxy + dx²−y² − (dxz + dyz)/2 − dz² is 0.00, with z along the axis of Vzz; Au3's d orbitals hold 9.61 electrons, and dxy + dx²−y² − (dxz + dyz)/2 − dz² is −0.01, with z along the axis of Vzz. These counts move charge from anions to cations, so they compare only between sites with like neighbours, and to about 0.03 electron. A positive imbalance makes Vzz more positive, but uneven p orbitals, which aren't counted, often outweigh it.", "The gradient at Au1, Au2 and Au3 is less sure than the known error says. Those of linear gold(I) were 11 to 38% too small, and those of square-planar gold(III) up to 1.9 mm/s off, most of all where the measured one is near zero.", "At Sc1, Sc2 and Ag, a coarser mesh of k-points may change the gradient by up to a quarter, or by 0.04 × 10²¹ V/m² where it is small.", "At Sc2 the asymmetry comes out as 0.00, and 45Sc's coupling and highest NQR line as 0.035 and 0.008 MHz. Only Vzz is given as a value, and it shows only that the gradient is near zero, since in a metal so small a one may be mostly the k-mesh's noise."]}, "run_times": {"this_property": ["r²SCAN single point with electric field gradients (10 atoms, 2,166 k-points): 4.4 min on 4 vCPUs (Intel Xeon).", "r²SCAN single point with electric field gradients on a coarser k-mesh as a check (10 atoms, 1,014 k-points): 1.8 min on 4 vCPUs (Intel Xeon).", "r²SCAN single point (10 atoms, 484 k-points): 42 s on 4 vCPUs (Intel Xeon).", "Together these used 28 vCPU-minutes."]}}